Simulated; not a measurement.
{"formula": "TlI", "space_group": "Pm-3m", "property": "a first look at the phonon spectrum and its stability", "method": {"name": "harmonic phonons in a learned potential, starting from the crystal as relaxed in r²SCAN+rVV10", "program": "the learned potential PET-OMAD", "settings": {"potential": "PET-OMAD"}, "run_in": "PET-OMAD", "by_quantity": ["standard entropy: PET-OMAD, harmonic, on a structure that the potential relaxed and DFT didn't, at 298 K", "heat capacity: PET-OMAD, harmonic, at constant volume, on a structure that the potential relaxed and DFT didn't, at 298 K", "highest phonon at Γ without LO–TO splitting: PET-OMAD, harmonic, on a structure that the potential relaxed and DFT didn't"], "in_general": "The potential, and not DFT, relaxes the crystal. Force constants come from moving each atom in a supercell. A potential has no electric fields or spins, so the LO–TO splitting is missing. In PET-MAD, 14 of 217 non-magnetic crystals known at room temperature have imaginary modes, and nine in ten of the stable ones' entropies lie within 8% of measured ones (CRC Handbook; Robie and Hemingway, 1995). The potential gives the forces, and no DFT is run. Our own scripts relax the crystal, and find the force constants and frequencies at the calculated wavevectors. phonopy interpolates, and the scripts sum over its modes."}, "notes": ["Dispersion: every mode's frequency in cm⁻¹ along three lines from Γ, in the reciprocal axes of the conventional cell, up to the wave that doubles the primitive cell. A point with * is interpolated."], "values": {"has_no_imaginary_phonon_by_a_learned_potential": true, "lowest_optical_phonon_at_Γ_(negative_if_imaginary)_by_a_learned_potential_in_cm⁻¹": 30, "highest_phonon_at_Γ_without_the_LO_shift_by_a_learned_potential_in_cm⁻¹": 30, "lowest_phonon_among_the_waves_that_double_the_cell_(negative_if_imaginary)_by_a_learned_potential_in_cm⁻¹": 14, "most_imaginary_phonon_(negative_or_0_if_there_is_none)_by_a_learned_potential_in_cm⁻¹": 0, "top_of_the_phonon_spectrum_by_a_learned_potential_in_cm⁻¹": 84, "mean_phonon_frequency_by_a_learned_potential_in_cm⁻¹": 42, "ratio_of_the_lowest_phonon_gap's_upper_edge_to_its_lower_(1_if_there_is_no_gap)_by_a_learned_potential": 1, "zero-point_energy_by_a_learned_potential_in_meV_per_atom": 7.8, "vibrational_entropy_at_298_K_by_a_learned_potential_in_J/(K·mol_of_atoms)": 67.5, "harmonic_heat_capacity_at_298_K_by_a_learned_potential_in_J/(K·mol_of_atoms)": 24.8}, "structure": {"cell": {"a": 4.186}, "sites": [["Tl", "1a", 0, 0, 0], ["I", "1b", 0.5, 0.5, 0.5]], "relaxed_in": "r²SCAN+rVV10", "starting_structure": "a calculated one from the Materials Project"}, "notes_on_the_results": {"notes": ["Harmonic phonons in the learned potential PET-OMAD, which learned PBEsol, from moving each atom in a supercell at least 23 Å across. The potential itself relaxed the crystal, to 35.21 Å³ per atom, and every value here is for that structure, which DFT didn't relax. The potential has no electric fields, so a polar insulator's LO–TO splitting is missing, and the top of its spectrum may be too low.", "Stability: no mode is imaginary at the wavevectors that were calculated, and the interpolation finds none between them, though it can miss a weak instability to a uniform strain.", "At Γ the optical modes are at 30 (×3) cm⁻¹. The whole spectrum's top is 84 cm⁻¹.", "On the zone's boundary, where a wave doubles the cell, the lowest mode at each point is 14 cm⁻¹ at M, 19 cm⁻¹ at X and 35 cm⁻¹ at R. The softest has 100% of its kinetic energy on Tl. Tl moves furthest.", "The spectrum has no gap wider than 6 cm⁻¹.", "The mean frequency is 42 cm⁻¹. By element it is 30 for Tl and 53 for I. At 298 K the root-mean-square displacement along one axis is 0.244 Å for Tl and 0.170 Å for I.", "The zero-point energy is 7.8 meV per atom, and the vibrational free energy, with it, is −131 meV per atom at 298 K, −373 at 600 K and −753 at 1000 K. At 298 K the entropy is 67.5 and the heat capacity at constant volume 24.8 J/(K·mol of atoms), which is 100% of 3R. These leave out anharmonicity, thermal expansion and any part of the electrons or spins.", "Along (ζ, 0, 0), ζ = 0: 0 (×3), 30 (×3); ζ = 1/8*: 9 (×2), 22, 33 (×2), 59; ζ = 1/4: 15 (×2), 36 (×2), 39, 82; ζ = 3/8*: 18 (×2), 39 (×2), 51, 83; ζ = 1/2: 19 (×2), 41 (×2), 56, 81.", "Along (ζ, ζ, 0), ζ = 0: as above; ζ = 1/8*: 12, 16, 27, 35, 37, 68; ζ = 1/4: 16, 23, 35, 43, 48, 70; ζ = 3/8*: 15, 29, 32, 37, 56, 65; ζ = 1/2: 14, 28, 30 (×2), 58 (×2).", "Along (ζ, ζ, ζ), ζ = 0: as above; ζ = 1/8: 17 (×2), 30, 38 (×2), 73; ζ = 1/4: 26 (×2), 38, 54 (×2), 63; ζ = 3/8: 33 (×2), 33, 62, 66 (×2); ζ = 1/2: 35 (×3), 71 (×3)."]}, "run_times": {"this_calculation": ["The learned potential PET-OMAD, relaxation, and finite-displacement phonons in a supercell (256 atoms, 12 displacements): 15 s on 4 vCPUs (AMD EPYC).", "phonopy, phonon spectrum and thermal properties from given force constants (2 atoms): 1 s on 4 vCPUs (Intel Xeon).", "phonopy, phonon dispersion from given force constants (2 atoms): 1 s on 4 vCPUs (Intel Xeon).", "Together these used 68 vCPU-seconds."]}}